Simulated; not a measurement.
{"property": "capture of carriers at a defect's level", "host": "Hf₀.₅Zr₀.₅O₂ in hafnia's polar orthorhombic form, with Hf and Zr in alternate (001) planes", "formula": "HfZrO4", "space_group": "Pc", "defect": "C on a site of O next to Y on a site of Hf", "symbol": "C_O–Y_Hf", "level": "(-1/-2)", "lies_on": "site 4 of O's 4 kinds (2 Hf and 2 Zr at a mean 2.19 Å in the crystal)", "method": "Every value is calculated by DFT, and not measured, in our plane-wave PAW DFT code. Each is under its method's name: the screened hybrid HSE06; DD-r²SCAN, which is r²SCAN with a share of 1/ε∞ = 0.205 of unscreened exact exchange; the middle-range hybrid HISS; or plain r²SCAN, whose gap is too narrow. The cell has 144 sites, on r²SCAN's lattice, with one mean-value k-point and smooth cutoffs centred on 510 eV (HSE06 and HISS) and 540 eV (DD-r²SCAN and r²SCAN). Each charge's start came from a search of many sites, shapes and spins in r²SCAN and HSE06, on an earlier build. HSE06 relaxed those starts. To find two states that a downhill path joins, one charge's structure is then given the other charge and relaxed. Each method relaxed both states at those spins, and followed each along the line through the minima, with closed shells kept unpolarised. Lower electronic states were searched for at both minima's structures, and not at the other points. The points take a looser SCF tolerance than the default, which moved a test's energy by under 0.2 meV. Where the carrier leaves its orbital on the defect, the difference of the two curves is extended as a straight line. Levels have Kumagai and Oba's correction (Phys. Rev. B 89, 195205), and count from that method's own band edges. The ions beyond the cell are added, as a second vibration that a point charge displaces, to the relaxation energies, Huang–Rhys factors, light, barriers and cross-sections. Cross-sections follow Alkauskas, Yan and Van de Walle (Phys. Rev. B 90, 075202), on each method's anharmonic curves. All take HSE06's electron–phonon coupling with the bands within 26 meV of the edge, uncorrected for the cell's charge, and a point charge's Sommerfeld factor at HSE06's harmonic mean mass. That analysis is by our own code. There is no spin–orbit coupling, dispersion term, vibrational entropy or narrowing of the gap by vibrations.", "lab_check": {"result": "This kind missed most of the marks that were set before it was compared with measurements. Only its levels passed. The figures are HSE06's, mostly for Si, Ge and GaN, and no gate oxide or silicon nitride was checked.", "levels": "Passed in HSE06 and DD-r²SCAN, and missed in the other two. 55 of 57 were found, and missed by 0.13 eV on average (10% of the gap), and by up to 0.67. DD-r²SCAN's missed by 0.13, HISS's by 0.18 and r²SCAN's by 0.28. Differences within a host missed by 0.14 eV, which is 90% of their mean size, though those over 0.2 eV had the right sign in 93% of pairs. The only three in oxides (Ga₂O₃ and ZnO) were all about 0.4 eV too shallow (34 to 71% of their depth). HSE06's gaps of GaN and AlN are 8% too narrow, and the other hybrids' 5 to 16% too wide. Oxides' gaps may be further off.", "relaxation_energies": "Missed. 20 were too large by 0.17 eV on average (53% of the measured mean), as an offset and not a factor, and the other hybrids' were larger still. In GaN about 0.07 eV of that comes from how the measured ones are defined. Changes within a host were good to 28%, and those over 0.1 eV had the right sign in 96% of pairs. Ten phonon energies were 37% too low, largely as they leave out the ions beyond the cell.", "light": "Missed. All 16 energies were too low, by 0.45 eV on average (17%; DD-r²SCAN's missed by 12% and HISS's by 11%) and by up to 1.3 in ZnO, though changes over 0.2 eV within a host all had the right sign. Ten widths in GaN were within 11% on average, but their order was unreliable.", "cross_sections": "Missed badly. 30 of 44 got a value. The 16 that release under three times their relaxation energy were off by a median factor of 10, and by up to 10⁵. The other 14 were off by a median factor of about 6,000, and by up to 10¹⁰ or more, nearly all too low, as were all 7 at attractive centres.", "barriers": "Missed. The cross-sections' own had a value for only 11, which missed by 0.02 eV on average, or as much as their size. Of the 16 classical barriers on the curves, 8 were under 0.1 eV, and the rest were 0.12 to 2.3 eV. So a high barrier or a small cross-section here doesn't show that the real capture is slow."}, "known_error": "A random sample, of 69 levels of 25 defects, was repeated in HSE06 in a cell about twice as large, at one k-point. In gaps over 2 eV the levels moved by 0.3% of the gap on average, the relaxation energies by 1.5% of their mean and the barriers by 5% of theirs. In narrower gaps those were 1.3%, 7% and 27%, the last mostly in a few cases. Cross-sections typically moved under twofold, but at worst by over 10⁵ (in Ge). By the later, fuller set of those repeats, about one in nine distances between the minima, and one in seven Huang–Rhys factors, moved by 10% or more. Searching 26 crossings in all coordinates changed their barriers by about 20% of their mean, and lowered 5 by over 0.1 eV. In a small cell, VASP's HSE06 repeated 172 sums of the two relaxation energies to 0.3% of their mean in the wider gaps, and to 0.5% in the narrower. In one more it ended in another electronic state, and was 55% higher. A barrier that rests on an extended curve is rough. Searching 61 defects again, with three times the random moves, found a lower state at 7 of their 183 stable charges (4%).", "definitions": "Q is the mass-weighted distance along the straight line from the higher charge's minimum (x = 0) to the lower's (x = 1). A charge's relaxation energy is its energy at the other's structure above its own minimum. Its phonon energy is from the cell's curvature along Q about that minimum, and its Huang–Rhys factor counts the phonons in its relaxation. A barrier on the curves is the least classical energy at which the two states meet, with the carrier at its band's edge. Tunnelling or a crossing off the line can make a real activation energy far lower, and a repulsive centre's field adds to it. Marcus's is (released − λ)²/4λ, for the mean relaxation energy λ, where the two are within twofold. A capture is inverted if it releases more than the final charge's relaxation energy. Light's energies are vertical ones, between the level and that band's edge. They're given where they lie in the gap and both charges keep the carrier on the defect, and don't show that it glows. A width is at half height, for a Gaussian. It takes one vibration along the line for all those in the cell, and so is narrower than they would give wherever soft and stiff ones both take part. A cross-section is for direct capture by many phonons alone, into one final structure, and is the coefficient over √(3kT/m), with the density-of-states mass. It leaves out capture through excited or hydrogen-like states, other vibrations, Auger capture and light, so a real one can be far larger. The carrier is taken to be in its band, though many oxides trap holes by themselves. A host's atom between the sites, with an empty site beside it, has sometimes just swung aside by about 1 Å, with its bonds whole. A small v is a vacancy.", "notes_with_values_in_HSE06_unless_they_name_another_method": ["In this host HSE06 traps a hole with no defect, about 0.35 eV from its band's edge. So a defect binds one only by as much as its level is deeper than that.", "Some of these results are doubtful; see the notes after them."], "band_gap_eV": {"HSE06": 5.62, "DD-r²SCAN": 6.33, "HISS": 6.49, "r²SCAN": 4.47}, "level_above_valence_band_eV": {"HSE06": 3.61, "DD-r²SCAN": 3.83, "HISS": 4.16, "r²SCAN": 2.71}, "distance_between_the_minima_u½Å": {"HSE06": 4.95, "DD-r²SCAN": 4.96, "HISS": 4.95, "r²SCAN": 5.02}, "longest_move_of_an_atom_Å": {"HSE06": 0.49, "DD-r²SCAN": 0.49, "HISS": 0.49, "r²SCAN": 0.5}, "part_of_each_relaxation_energy_from_ions_beyond_the_cell_eV": 0.29, "states": [{"charge": -1, "net_spin_μB": 0, "structure_in_HSE06": "One C lies 0.63 Å from a 4-fold site of O, with 1 O at 1.56 Å, 2 Zr at 2.11 to 2.32 Å, 1 Hf at 2.12 Å and 1 Y at 2.45 Å. One Y lies on a 7-fold site of Hf, with 7 O at 2.22 to 2.96 Å and 1 C at 2.45 Å. Those two atoms are 2.45 Å apart.", "relaxation_energy_eV": {"HSE06": 2.14, "DD-r²SCAN": 2.14, "HISS": 2.23, "r²SCAN": 1.91}, "phonon_energy_meV": {"HSE06": 43, "DD-r²SCAN": 42, "HISS": 45, "r²SCAN": 39}, "Huang_Rhys_factor": {"HSE06": 46.0, "DD-r²SCAN": 47.0, "HISS": 47.0, "r²SCAN": 45.0}}, {"charge": -2, "net_spin_μB": 1, "structure_in_HSE06": "One C lies on a 4-fold site of O, with 2 Zr at 2.13 to 2.17 Å, 1 Hf at 2.17 Å, 1 Y at 2.26 Å and 4 O at 2.43 to 2.73 Å. One Y lies on a 7-fold site of Hf, with 6 O at 2.18 to 2.38 Å and 1 C at 2.26 Å. Those two atoms are 2.26 Å apart.", "relaxation_is_a_rough_one_from_an_extended_curve_in": "HSE06, DD-r²SCAN, HISS and r²SCAN", "relaxation_energy_eV": {"HSE06": 2.78, "DD-r²SCAN": 3.01, "HISS": 3.17, "r²SCAN": 2.61}, "phonon_energy_meV": {"HSE06": 33, "DD-r²SCAN": 34, "HISS": 35, "r²SCAN": 31}, "Huang_Rhys_factor": {"HSE06": 80.0, "DD-r²SCAN": 85.0, "HISS": 87.0, "r²SCAN": 78.0}}], "electron_capture": {"reaction": "C_O–Y_Hf(-1) + e⁻ → C_O–Y_Hf(-2)", "centre": "repulsive", "energy_released_eV": {"HSE06": 2.01, "DD-r²SCAN": 2.5, "HISS": 2.34, "r²SCAN": 1.75}, "barrier_rests_on_an_extended_curve_in": "HSE06, DD-r²SCAN, HISS and r²SCAN", "barrier_on_the_curves_eV": {"DD-r²SCAN": 0.04}, "Marcus's_barrier_eV": {"HSE06": 0.02, "DD-r²SCAN": 0.0, "HISS": 0.01, "r²SCAN": 0.03}, "absorbed_light_that_frees_the_carrier_eV": {"HSE06": 4.14, "DD-r²SCAN": 4.64, "HISS": 4.57, "r²SCAN": 3.66}, "direct_multiphonon_cross_section_at_300_K_cm²": {"HSE06": 9.4e-19, "DD-r²SCAN": 7.9e-18, "HISS": 1e-18, "r²SCAN": 3.9e-19}, "its_range_among_the_hybrids_in_decades": 0.9, "in_HSE06": {"coupling_eV_per_u½Å": 0.0059, "coupling_taken_at": "C_O–Y_Hf(-2)", "Sommerfeld_factor_at_300_K": 0.015, "coefficient_at_300_K_cm³_per_s": 8.2e-12, "cross_section_cm²": {"150 K": 7.9e-20, "450 K": 3.3e-18}, "its_activation_energy_near_300_K_eV": 0.09}}, "hole_capture": {"reaction": "C_O–Y_Hf(-2) + h⁺ → C_O–Y_Hf(-1)", "centre": "attractive", "energy_released_eV": {"HSE06": 3.61, "DD-r²SCAN": 3.83, "HISS": 4.16, "r²SCAN": 2.71}, "barrier_on_the_curves_eV": {"HSE06": "not found, as the level stops moving", "DD-r²SCAN": "not found, as the level stops moving", "HISS": "not found, as the level stops moving"}, "Marcus's_barrier_eV": {"HSE06": 0.13, "DD-r²SCAN": 0.15, "HISS": 0.2, "r²SCAN": 0.02}, "emitted_light_eV": {"HSE06": 1.47, "DD-r²SCAN": 1.69, "HISS": 1.93, "r²SCAN": 0.81}, "its_width_at_0_K_eV": {"HSE06": 0.48, "DD-r²SCAN": 0.48, "HISS": 0.49, "r²SCAN": 0.45}, "doubts_on_the_cross_section": "In r²SCAN the curves cross close to the minimum at which the coupling was taken, where a coupling that is linear in the move vanishes, so the cross-section may be off tenfold or more, mostly by being too small. An attractive centre often captures much faster through its hydrogen-like states.", "direct_multiphonon_cross_section_at_300_K_cm²": {"r²SCAN": 3.5e-17}, "in_HSE06": {"coupling_eV_per_u½Å": 0.02, "coupling_taken_at": "C_O–Y_Hf(-2)", "Sommerfeld_factor_at_300_K": 18.0}}, "agreement_between_methods": {"the_level_lies": {"in the gap's upper half": "HSE06, DD-r²SCAN, HISS and r²SCAN"}, "the_electron's_capture_is": {"not inverted": "HSE06, DD-r²SCAN, HISS and r²SCAN"}, "the_hole's_capture_is": {"inverted": "HSE06, DD-r²SCAN, HISS and r²SCAN"}, "range_of_λ_among_the_hybrids_as_percent_of_its_mean": 9}, "atoms_in_HSE06": {"orbital_that_takes_the_carrier": "By Löwdin's projections at x = 0.4 and one k-point, which can make like atoms differ, it has 38% on C1 (mostly p), 17% on O1 (mostly p), 9% on Zr2 (mostly d), 9% on Y1 (mostly d), 6% on Zr1 (mostly d) and 5% on Zr3 (mostly d), and 1% on the half of the atoms that is furthest from the defect.", "bonds_and_near_distances_that_change_most_Å_from_-1_to_-2": ["O1–C1 1.557 → 2.430", "Zr3–O1 2.322 → 1.993", "Zr1–O11 2.846 → 3.140", "O10–Y1 2.964 → 3.236", "C1–Y1 2.446 → 2.264", "Zr2–C1 2.317 → 2.172"], "columns": "atom | place at x = 0, in Å from the defect's middle | move to x = 1, in Å | moments at x = 0 and 1, in μB | Bader charges likewise", "nearest_atoms": ["C1 | -0.72 -0.74 0.65 | 0.07 0.47 -0.08 | 0.00 0.53 | -1.07 -1.54", "Y1 | 0.72 0.74 -0.65 | 0.09 0.07 -0.12 | 0.00 0.12 | 2.24 2.20", "O1 | -1.26 -2.14 1.08 | -0.02 -0.43 -0.06 | 0.00 0.08 | -1.23 -1.34", "Zr1 | 0.73 -1.60 1.91 | -0.18 0.07 -0.12 | 0.00 0.05 | 2.56 2.57", "Hf1 | -1.89 -1.51 -0.95 | 0.09 0.01 0.15 | 0.00 0.04 | 2.63 2.67", "O2 | -0.09 2.58 -1.58 | -0.02 0.03 0.00 | 0.00 0.00 | -1.38 -1.39", "O3 | 1.41 1.82 1.22 | 0.02 0.06 -0.06 | 0.00 0.01 | -1.37 -1.36", "O4 | 1.93 -0.62 -2.06 | 0.04 -0.02 -0.04 | 0.00 0.00 | -1.40 -1.40", "Zr2 | -2.14 0.73 1.74 | 0.00 0.06 0.00 | 0.00 0.05 | 2.63 2.61", "O5 | 2.21 -0.55 0.59 | -0.02 0.00 -0.04 | 0.00 0.01 | -1.39 -1.38", "O6 | -0.82 -0.21 -2.14 | 0.02 -0.03 -0.02 | 0.00 0.01 | -1.39 -1.39", "O7 | 2.58 1.89 -1.57 | 0.06 0.00 -0.03 | 0.00 0.01 | -1.38 -1.38", "O8 | -0.72 -0.12 3.16 | -0.05 -0.04 -0.01 | 0.00 0.01 | -1.38 -1.38", "O9 | -3.31 -0.57 0.42 | 0.02 -0.03 0.05 | 0.00 0.01 | -1.38 -1.39", "O10 | -1.19 2.36 0.93 | -0.07 0.17 0.09 | 0.00 0.02 | -1.39 -1.38", "Zr3 | -2.16 -4.16 1.77 | 0.02 -0.05 -0.02 | 0.00 0.01 | 2.73 2.72", "O11 | 2.52 -3.15 3.49 | 0.03 -0.05 0.05 | 0.00 0.00 | -1.40 -1.39"]}, "curves_in_HSE06": {"columns": "x | Q in u½Å | the cell's energy in eV above its own minimum, of C_O–Y_Hf(-1) | of C_O–Y_Hf(-2). Brackets mark a point that the curve leaves out, as one charge's electrons are changing their state there or before it, and a dash one that wasn't obtained.", "points": ["-0.49 | -2.45 | 2.675 | (4.820)", "-0.40 | -1.97 | 1.461 | (3.606)", "-0.29 | -1.43 | 0.636 | (2.782)", "-0.20 | -1.00 | 0.276 | (2.421)", "0.00 | 0.00 | 0.000 | (2.138)", "0.20 | 0.99 | 0.156 | 1.751", "0.40 | 1.98 | 0.496 | 1.065", "0.60 | 2.97 | 0.912 | 0.485", "0.80 | 3.96 | 1.363 | 0.123", "1.00 | 4.95 | 1.852 | 0.000", "1.21 | 6.02 | 2.415 | 0.149", "1.43 | 7.07 | (3.072) | 0.611", "1.64 | 8.13 | – | 1.399", "1.87 | 9.27 | – | 2.613"]}, "host_crystal": {"primitive_cell_Å": ["0.0000 5.0511 0.0000", "-0.0077 0.0000 5.0781", "5.2654 0.0000 -0.0080"], "supercell_matrix": [[-2, 1, -1], [1, -2, -1], [-1, -2, 1]], "nearest_image_Å": 12.5, "means_over_directions_in_r²SCAN": {"optical_permittivity": 4.88, "static_permittivity": 23.6, "mean_longitudinal_optical_phonon_meV": 83}, "masses_of_one_band_and_valley_in_HSE06": {"electron": {"density_of_states": 1.8, "harmonic_mean": 1.8}, "hole": {"density_of_states": 2.5, "harmonic_mean": 1.7}}}, "notes_on_the_results": {"notes_with_values_in_HSE06_unless_they_name_another_method": ["At the other charge's structure C_O–Y_Hf(-1) has a lower electronic state than the one whose values are given: by 0.44 eV in HSE06 (net spin 2 μB), 0.61 eV in DD-r²SCAN (net spin 2 μB), 0.60 eV in HISS (net spin 2 μB) and 0.43 eV in r²SCAN (net spin 2 μB).", "This C_O–Y_Hf(-2) lies 0.16 eV above the lowest that was found at that charge, and so is metastable. The level between the two charges' lowest states is at 3.45 eV from the valence band's edge.", "In the search for starts this pair at -2 lay above its separated parts at every Fermi level, so there it isn't bound, and would last only while they can't move.", "In HSE06, DD-r²SCAN and HISS the level stops moving along the line before it reaches the valence band. An excited state, which an extended curve may follow, or other motions could still take it there, so this doesn't show that holes are captured slowly."]}, "run_times": ["HSE06 relaxation and search for lower electronic states in our DFT code, 4 runs (144 atoms): 29 to 41 s each on one H100.", "HSE06 in our DFT code: both charges' relaxations, the points of both curves, and the searches for lower electronic states (144 atoms): 285 s on one H100.", "HSE06 relaxation of the perfect supercell, and band edges in the primitive cell, in our DFT code (144 atoms): 24 s on one H200.", "HSE06 electron–phonon couplings with the band edges in our DFT code (144 atoms): 118 s on one H100.", "DD-r²SCAN in our DFT code: both charges' relaxations, the points of both curves, and the searches for lower electronic states (144 atoms): 366 s on one H100.", "DD-r²SCAN relaxation of the perfect supercell, and band edges in the primitive cell, in our DFT code (144 atoms): 24 s on one H200.", "HISS in our DFT code: both charges' relaxations, the points of both curves, and the searches for lower electronic states (144 atoms): 397 s on one H100.", "HISS relaxation of the perfect supercell, and band edges in the primitive cell, in our DFT code (144 atoms): 34 s on one H200.", "r²SCAN in our DFT code: both charges' relaxations, the points of both curves, and the searches for lower electronic states (144 atoms): 1,309 s on 32 vCPUs (AMD EPYC 9755).", "r²SCAN relaxation of the perfect supercell, and band edges in the primitive cell, in our DFT code (144 atoms): 17 s on 32 vCPUs (AMD EPYC)."]}